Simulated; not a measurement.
{"formula": "Ba4FeGa2S6F4", "space_group": "Pnma", "property": "Bader charges", "method": {"name": "r²SCAN, with Bader's analysis of the density", "program": "our DFT code", "known_error": "In our tests on over 100 crystals, our DFT code's and VASP's mean charges of an element differed by 0.01 e in the median, and by about 0.3 e at most, in perchlorates, where our DFT code's match a calculation with all the electrons."}, "notes": ["Sites are numbered by element in the order of the structure's list, and are given only where an element's atoms differ by 0.05 e or more.", "A Bader charge is not an oxidation state: in a salt it's usually smaller, and in an alloy it also counts how the atoms share the space.", "Our own script averages the atoms' charges, and gives any maximum of the density on a bond between two like atoms of a non-metal or metalloid to those atoms.", "The remaining notes are on the crystal's structure and ground state.", "r²SCAN can choose the wrong magnetic order, or give one to a crystal that really has none."], "caution": "The crystal's structure or ground state is in some doubt; see the notes after the results.", "structure": {"cell": {"a": 12.661, "b": 18.922, "c": 6.113}, "sites": [["Ba", "8d", 0.002, 0.0785, 0.2431], ["Ba", "8d", 0.2482, 0.0785, 0.733], ["Fe", "4c", 0.375, 0.25, 0.9974], ["Ga", "4c", 0.0484, 0.25, 0.8634], ["Ga", "4c", 0.2025, 0.25, 0.3607], ["S", "4c", 0.0295, 0.25, 0.2408], ["S", "4c", 0.2208, 0.25, 0.7381], ["S", "8d", 0.0232, 0.6513, 0.2748], ["S", "8d", 0.2266, 0.6514, 0.7204], ["F", "8d", 0.1247, 0.501, 0.4902], ["F", "8d", 0.1255, 0.0019, 0.9902]], "relaxed_in": "r²SCAN", "starting_structure": "a measured one from the Crystallography Open Database"}, "values": {"mean_charges_e": {"Ba": 1.62, "Fe": 1.15, "Ga": 1.31, "S": -1.14, "F": -0.86}, "charges_of_unlike_sites_e": {"S1": -1.06, "S2": -1.06, "S3": -1.18, "S4": -1.18}, "mean_basin_volumes_Å3": {"Ba": 24.6, "Fe": 11.8, "Ga": 12.0, "S": 28.7, "F": 15.0}}, "ground_state": {"method": "r²SCAN", "program": "our DFT code", "energy_above_hull_meV_per_atom": 0, "magnetic_order": "ferromagnetic", "kind_of_order_is_decided_in_this_method": false}, "notes_on_the_results": {"notes": ["The remaining notes are on the crystal's structure and ground state.", "The magnetic order is undecided, since the lowest states are too close to rank with confidence.", "Without a U, the gap in r²SCAN of a compound with moments on an open d shell can be several times too narrow."]}, "run_times": {"this_property": ["Our DFT code, r²SCAN single point with Bader charges (68 atoms, 24 k-points, spin-polarised): 5.7 min on 16 vCPUs (AMD EPYC)."]}}